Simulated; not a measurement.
{"material": "amorphous SiO₂/largely crystalline HfO₂ with an oxide layer of 75% Y and 25% Sr", "family": "dipole layers between amorphous silica and largely crystalline hafnia", "design": {"dopant": "Sr", "codopant": "Y", "share": 75}, "added_cations_1e14_per_cm2": {"Sr": 1.81, "Y": 5.44}, "method": "Learned potentials made this structure. NEP89 quenched the two films, and PET-MAD relaxed them, and then, with every mass set to 25 u, melted the middle of the stack at 5000 K, held it at 3200 K for 4.5 ps, cooled it to 1400 K in 9 ps and then to 100 K, and relaxed it. r²SCAN at 500 eV (PAW, Γ point, dipole correction) then relaxed it for up to 12 steps, towards 0.12 eV/Å. Atoms tagged 0 stayed where the potentials put them, and those tagged 2 moved as one body. The undoped stacks' and crystalline oxides' values were calculated beforehand in the DFT code, with the same PAW files. A threshold shift is the vacuum step of a blank, which is the same stack with a layer of HfO₂, less this stack's.", "check_against_measurements": "This method missed its check: for six elements, differences between mean shifts were 0.32 V off, where 0.25 was allowed and predicting no change gives 0.44. That supports a large change's direction, and not its size. The other quantities are unchecked. Measured with Sr alone, in other stacks: the most negative of five caps of unknown dose (Kirsch et al., Applied Physics Letters, 2008), whose shifts were 0.25 to 0.6 V in size (Sivasubramani et al., VLSI Symposium 2007). Measured with Y alone, in other stacks: −0.14 V for 0.1 nm of its oxide, and −0.22 V for 0.7 nm (Zheng et al., IEEE Transactions on Electron Devices, 2022).", "limits": "There is no silicon channel, gate metal or fixed charge, and the layer was put at the interface by hand. The potentials have no explicit long-range electrostatics. PET-MAD's energies favour large dipoles more than r²SCAN's do, so it probably exaggerates differences between layers. The slab's free faces can set its gap. The melt's height is fixed by an assumed volume for each oxide, which the added thickness mostly repeats.", "note": "This is one small glass. Its step scatters from glass to glass by 0.6 to 1.2 V, depending on the layer, so only the mean of many is a prediction. A state's shares are as the DFT code divides it among the atoms, and another division would give other shares.", "zero_of_the_shifts": "The blank only adds HfO₂ to HfO₂, which should shift nothing, yet its vacuum step lies 0.26 ± 0.05 V from that of the stack with no layer, for an unknown cause. So the zero of these shifts is unsure by about that much, and those from the blank were mostly more negative than the measured ones.", "threshold_shift_of_all_cells_V": {"mean": -0.587, "standard_error": 0.08, "cells": 128, "mean_from_the_stack_with_no_layer": -0.322}, "r2SCAN": {"vacuum_step_hafnia_less_silica_eV": -0.335, "slab_gap_eV": 4.322, "highest_filled_state_shares": {"O": 0.95, "Si": 0.0, "Hf": 0.05, "Y": 0.0, "Sr": 0.0}, "lowest_empty_state_shares": {"O": 0.66, "Si": 0.17, "Hf": 0.02, "Y": 0.07, "Sr": 0.08}, "threshold_shift_V": -1.083, "largest_force_left_eV_per_angstrom": 0.868, "dopants": {"Sr": {"effective_coordination_number": 4.87, "oxygen_bond_angstrom": 2.484, "share_of_its_oxygens_on_Si": 0.89, "share_of_its_oxygens_on_Hf": 0.11}, "Y": {"effective_coordination_number": 5.21, "oxygen_bond_angstrom": 2.254, "share_of_its_oxygens_on_Si": 0.56, "share_of_its_oxygens_on_Hf": 0.52}}, "Si_O_Si_bridges": 41, "oxygens_on_one_Si": 14, "O_O_bonds": 0}, "structure_from_the_learned_potentials": {"cell_angstrom": [10.5, 10.5, 29.0], "elements": "O O O O O O Si O O O O O Si Si O O Si O O Si O O Si Si O O O Si O Si Si O O O O O Si O O O Si O O Si Si Si O Si Si Si Si Si O O Si Si O O O O O Si O O Si O O O O O O O Hf O Hf Hf O Hf Hf Hf O Hf O O O O O O O Hf Hf O Hf Hf O O O O Hf O O O Hf O O O O Hf O O O O O Hf O O O Hf Hf Hf O Hf O O O Hf Hf O O O O O O O O O O Hf Hf O O O Hf O Y O Y O Y O Y Y O O O O O O O O Sr Sr Y", "tags": "1101110100001111010000111111010101100110101000101111100111111001100000012111212122221221212121112122112121121112211121111222212211221222212111221111111111111111111", "positions_angstrom": [[9.568, 3.723, 11.227], [2.779, 9.918, 13.119], [5.738, 10.232, 6.167], [7.659, 7.274, 17.978], [1.481, 4.792, 11.641], [4.787, 1.35, 10.291], [6.43, 6.566, 7.395], [10.122, 5.257, 13.524], [1.25, 0.537, 7.28], [0.655, 1.933, 5.159], [3.642, 8.702, 6.605], [6.142, 5.999, 8.917], [7.015, 3.236, 13.326], [4.965, 6.626, 9.979], [10.07, 1.268, 8.94], [5.2, 0.963, 12.995], [0.728, 7.141, 7.796], [2.228, 1.866, 9.336], [9.621, 7.134, 5.249], [8.644, 1.46, 8.134], [10.139, 5.967, 7.553], [3.02, 0.403, 5.487], [3.126, 4.847, 11.93], [9.695, 10.429, 11.675], [7.597, 4.662, 13.76], [8.702, 1.099, 11.166], [9.907, 6.402, 11.238], [10.397, 4.99, 11.881], [0.461, 9.756, 5.054], [3.732, 8.856, 16.356], [0.999, 1.764, 8.316], [4.003, 5.485, 10.716], [2.16, 6.698, 7.144], [0.826, 7.476, 9.361], [7.129, 3.064, 11.725], [4.944, 6.432, 6.68], [1.363, 0.512, 5.663], [7.961, 2.547, 9.195], [9.535, 9.021, 10.853], [7.773, 0.113, 7.908], [3.528, 0.859, 9.515], [8.379, 9.39, 5.737], [3.275, 7.422, 15.798], [7.14, 9.61, 6.794], [4.124, 10.233, 6.544], [3.674, 7.267, 7.316], [3.216, 2.114, 14.284], [10.28, 2.947, 6.144], [0.128, 7.771, 10.768], [8.745, 5.541, 14.535], [2.053, 9.744, 11.725], [8.383, 2.666, 10.764], [10.25, 1.564, 14.833], [0.056, 8.493, 7.2], [9.87, 8.713, 5.748], [4.315, 2.316, 13.097], [0.761, 0.317, 11.75], [1.357, 8.246, 11.724], [3.617, 3.276, 12.008], [3.27, 5.634, 13.344], [9.143, 10.25, 13.204], [9.252, 5.818, 6.197], [8.962, 2.128, 6.682], [5.552, 7.617, 11.07], [8.908, 0.798, 14.432], [9.746, 4.379, 5.553], [3.961, 7.389, 8.911], [6.796, 8.162, 7.458], [7.65, 5.815, 6.602], [4.055, 0.388, 8.038], [0.745, 3.134, 7.46], [2.916, 10.038, 10.381], [5.249, 6.656, 22.416], [8.743, 4.201, 20.16], [5.398, 0.486, 18.556], [8.756, 5.672, 18.648], [5.248, 2.772, 23.889], [7.062, 8.303, 19.71], [3.498, 4.068, 23.519], [1.584, 0.55, 18.157], [1.749, 2.773, 23.891], [7.0, 9.319, 23.517], [10.499, 0.289, 22.131], [6.998, 2.818, 21.935], [5.052, 5.033, 16.42], [5.251, 8.024, 23.887], [5.248, 10.465, 23.941], [5.134, 1.467, 16.638], [3.497, 2.818, 21.934], [1.716, 5.551, 18.507], [3.499, 9.319, 23.517], [8.827, 9.432, 20.081], [6.996, 4.068, 23.519], [10.459, 3.058, 19.894], [8.817, 1.659, 20.346], [1.725, 4.182, 20.042], [3.499, 0.29, 22.127], [5.295, 1.678, 20.276], [8.747, 6.655, 22.417], [0.002, 8.069, 21.93], [5.299, 9.479, 20.063], [4.329, 9.084, 17.87], [10.499, 9.316, 23.518], [1.563, 1.62, 20.172], [3.5, 5.541, 22.13], [0.328, 8.116, 15.167], [7.115, 1.791, 18.421], [1.748, 6.654, 22.415], [3.457, 1.256, 18.599], [1.839, 1.923, 16.572], [9.155, 4.902, 15.948], [8.749, 8.024, 23.888], [8.748, 10.465, 23.946], [6.961, 3.182, 19.864], [5.121, 4.127, 19.976], [3.417, 6.686, 18.419], [10.5, 2.816, 21.937], [8.708, 0.446, 18.736], [0.11, 8.317, 19.718], [3.419, 2.867, 19.863], [1.909, 9.379, 19.437], [5.25, 1.405, 22.416], [3.5, 8.068, 21.932], [1.748, 5.214, 23.942], [5.248, 5.214, 23.944], [5.072, 5.42, 18.376], [1.749, 1.405, 22.418], [8.75, 2.774, 23.892], [0.007, 6.966, 18.181], [7.013, 4.677, 18.399], [8.745, 5.214, 23.945], [6.997, 5.541, 22.129], [1.661, 6.926, 20.247], [7.002, 8.069, 21.931], [1.748, 8.023, 23.886], [7.001, 0.293, 22.129], [1.75, 10.464, 23.944], [3.656, 8.242, 19.725], [10.498, 4.068, 23.521], [4.986, 9.163, 15.347], [5.423, 6.912, 20.028], [8.762, 6.894, 20.274], [8.751, 1.406, 22.42], [10.496, 5.541, 22.131], [0.119, 3.308, 16.406], [10.282, 1.805, 18.187], [1.77, 0.497, 14.698], [5.475, 3.296, 13.856], [9.126, 8.318, 16.32], [2.455, 9.907, 16.444], [3.771, 3.222, 16.208], [5.994, 0.473, 15.046], [8.108, 6.996, 14.738], [10.271, 9.744, 17.976], [8.195, 10.409, 15.579], [3.389, 4.096, 18.213], [10.407, 4.408, 18.306], [1.666, 4.922, 16.358], [7.746, 1.944, 14.066], [7.098, 9.794, 18.203], [5.36, 6.553, 14.53], [5.827, 9.97, 11.13], [1.643, 6.51, 14.79]]}, "structure_after_r2SCAN": {"cell_angstrom": [10.5, 10.5, 29.0], "elements": "O O O O O O Si O O O O O Si Si O O Si O O Si O O Si Si O O O Si O Si Si O O O O O Si O O O Si O O Si Si Si O Si Si Si Si Si O O Si Si O O O O O Si O O Si O O O O O O O Hf O Hf Hf O Hf Hf Hf O Hf O O O O O O O Hf Hf O Hf Hf O O O O Hf O O O Hf O O O O Hf O O O O O Hf O O O Hf Hf Hf O Hf O O O Hf Hf O O O O O O O O O O Hf Hf O O O Hf O Y O Y O Y O Y Y O O O O O O O O Sr Sr Y", "tags": "1101110100001111010000111111010101100110101000101111100111111001100000012111212122221221212121112122112121121112211121111222212211221222212111221111111111111111111", "positions_angstrom": [[9.809, 3.414, 11.134], [3.28, 9.596, 12.622], [5.738, 10.232, 6.167], [8.208, 7.107, 17.487], [1.691, 4.401, 11.547], [4.468, 0.912, 10.599], [6.43, 6.566, 7.395], [10.411, 4.832, 13.46], [1.25, 0.537, 7.28], [0.655, 1.933, 5.159], [3.642, 8.702, 6.605], [6.142, 5.999, 8.917], [7.255, 3.119, 13.366], [4.9, 6.447, 9.921], [10.077, 1.264, 8.91], [5.781, 0.844, 12.916], [0.728, 7.141, 7.796], [2.216, 1.816, 9.347], [9.621, 7.134, 5.249], [8.644, 1.46, 8.134], [10.139, 5.967, 7.553], [3.02, 0.403, 5.487], [3.329, 4.594, 11.698], [9.766, 10.146, 11.806], [7.785, 4.605, 13.719], [8.953, 0.869, 11.143], [10.08, 6.06, 11.239], [10.633, 4.636, 11.813], [0.461, 9.756, 5.054], [4.25, 8.66, 15.932], [0.999, 1.764, 8.316], [3.887, 5.244, 10.325], [2.16, 6.698, 7.144], [0.797, 7.395, 9.362], [7.383, 2.885, 11.775], [4.944, 6.432, 6.68], [1.363, 0.512, 5.663], [7.952, 2.425, 9.268], [9.601, 8.715, 11.038], [7.773, 0.113, 7.908], [3.364, 0.64, 9.508], [8.379, 9.39, 5.737], [3.734, 7.23, 15.408], [7.14, 9.61, 6.794], [4.124, 10.233, 6.544], [3.674, 7.267, 7.316], [3.465, 1.785, 13.795], [10.28, 2.947, 6.144], [0.188, 7.487, 10.825], [9.078, 5.356, 14.412], [2.138, 9.389, 11.539], [8.567, 2.416, 10.781], [10.718, 1.482, 14.42], [0.056, 8.493, 7.2], [9.87, 8.713, 5.748], [4.677, 2.056, 12.764], [0.87, -0.108, 12.005], [1.506, 7.874, 11.703], [4.113, 3.178, 11.74], [3.543, 5.474, 13.034], [9.084, 10.138, 13.294], [9.252, 5.818, 6.197], [8.962, 2.128, 6.682], [5.461, 7.157, 11.24], [9.313, 0.814, 14.416], [9.746, 4.379, 5.553], [3.961, 7.389, 8.911], [6.796, 8.162, 7.458], [7.65, 5.815, 6.602], [4.055, 0.388, 8.038], [0.745, 3.134, 7.46], [2.527, 9.766, 10.014], [5.75, 6.393, 21.925], [9.236, 3.976, 19.633], [5.866, 0.268, 18.172], [9.24, 5.427, 18.08], [5.75, 2.509, 23.398], [7.582, 8.074, 19.227], [4.0, 3.805, 23.028], [2.071, 0.359, 17.755], [2.25, 2.51, 23.4], [7.501, 9.056, 23.026], [11.0, 0.026, 21.64], [7.5, 2.556, 21.444], [5.504, 4.85, 15.955], [5.752, 7.761, 23.396], [5.75, 10.202, 23.45], [5.521, 1.238, 16.227], [3.998, 2.554, 21.443], [2.228, 5.344, 18.086], [4.0, 9.056, 23.026], [9.315, 9.221, 19.541], [7.498, 3.805, 23.028], [10.936, 2.837, 19.417], [9.295, 1.423, 19.836], [2.24, 3.942, 19.608], [4.0, 0.028, 21.636], [5.803, 1.464, 19.831], [9.248, 6.392, 21.926], [0.503, 7.806, 21.439], [5.786, 9.259, 19.649], [4.9, 8.839, 17.415], [11.0, 9.053, 23.027], [2.022, 1.378, 19.682], [4.001, 5.278, 21.639], [0.974, 8.394, 14.726], [7.553, 1.598, 17.941], [2.25, 6.392, 21.924], [3.947, 1.011, 18.203], [2.303, 1.714, 16.159], [9.465, 4.782, 15.86], [9.25, 7.76, 23.397], [9.25, 10.202, 23.455], [7.447, 2.973, 19.393], [5.584, 3.895, 19.496], [3.913, 6.484, 17.968], [11.001, 2.553, 21.446], [9.166, 0.27, 18.173], [0.591, 8.093, 19.246], [3.906, 2.659, 19.39], [2.43, 9.131, 18.996], [5.751, 1.142, 21.925], [4.001, 7.805, 21.441], [2.25, 4.951, 23.451], [5.75, 4.952, 23.452], [5.538, 5.198, 17.904], [2.25, 1.142, 21.928], [9.251, 2.511, 23.401], [0.519, 6.822, 17.603], [7.473, 4.49, 17.948], [9.246, 4.951, 23.454], [7.499, 5.278, 21.638], [2.104, 6.655, 19.757], [7.504, 7.806, 21.44], [2.25, 7.76, 23.395], [7.502, 0.03, 21.638], [2.251, 10.201, 23.453], [4.178, 8.035, 19.271], [10.999, 3.806, 23.03], [5.458, 8.894, 14.831], [5.941, 6.681, 19.535], [9.303, 6.662, 19.757], [9.252, 1.143, 21.929], [10.998, 5.278, 21.64], [0.668, 3.166, 15.941], [10.74, 1.637, 17.69], [2.101, 0.118, 14.319], [5.679, 3.135, 13.738], [9.771, 8.217, 15.996], [3.02, 9.733, 16.058], [4.196, 3.025, 15.686], [6.565, 0.184, 14.874], [8.775, 6.923, 14.405], [10.831, 9.556, 17.566], [8.863, 10.495, 15.722], [3.842, 3.881, 17.716], [10.974, 4.226, 17.867], [2.132, 4.778, 15.827], [8.132, 1.975, 14.183], [7.527, 9.579, 17.748], [5.694, 6.345, 14.038], [5.419, 9.49, 11.467], [2.069, 6.496, 14.4]]}, "run_times": ["melt and quench of 2 cells with the learned potential PET-MAD, 64 runs (163 atoms): 2,223 to 6,086 s each on 4 vCPUs (AMD EPYC, Intel Xeon).", "r²SCAN relaxation, 128 runs (163 atoms): 107 to 1,267 s each on 16 vCPUs (AMD EPYC, Intel Xeon).", "HSE06 single point, 4 runs (163 atoms): 440 to 743 s each on 16 vCPUs (AMD EPYC)."]}